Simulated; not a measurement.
{"material": "amorphous C₈₉Si₁₁ at 3.146 g/cm³", "family": "covalent amorphous films", "design": {"base": "C", "second": "Si", "second_percent": 11, "third": null, "third_percent": 0, "fourth": null, "fourth_percent": 0, "packing": 100}, "nominal_atomic_percent": {"C": 89.0, "Si": 11.0}, "method": "One cell of this glass, which learned potentials quenched from the melt and DFT then relaxed. One cell's values scatter about the glass's. Springs hindered gas molecules from forming while it was hot, and where there is Si they also hinder any O from bonding to C or H. The density is an input. So fast a quench leaves far more dangling bonds than a real film has, and the composition may really crystallise or unmix. VASP then calculated the cells in r²SCAN+rVV10 at one k-point, without spin. A learned potential proposes how the ions follow a strain or a field, and directions in which it slides are pinned. That can leave one cell's modulus a fifth too high. The moduli are Voigt's averages, an upper bound. Neighbours are counted within 0.4 Å of the sum of their covalent radii but not across four-membered rings, and their means are over the atoms other than hydrogen. The mean bond length averages each kind of bond's median, and leaves out bonds to hydrogen. The formation energy is from the elements' crystals and molecules, with no correction. The electrons' responses are plain r²SCAN's. The spectrum is of independent electrons on a finer mesh, with the empty bands raised by HSE06's shift. The index is at 633 nm, from ε∞ in a finite field, with that spectrum's dispersion.", "check_against_measurements": {"summary": "Against measurements on deposited films, at their measured densities, this method's mean error, and its root-mean-square error in a change, were: Young's modulus 15% high and 31% (9 cases, and 4 with no value); index 31% high and 76% (10 cases, and 7 with no value); dielectric constant κ 4% low and 23% (13 cases, and 1 with no value). Over amorphous materials of all sorts, they were 1% high and 2% for 50 bond lengths, and 1% high and 13% for 53 coordination numbers. The index did no better than predicting no change. No formation energy or thermal conductivity was compared.", "properties": {"Young's modulus": {"bar": "missed, with an error in a change of 31%, against a bar of 22% and 143% for predicting no change", "least_change_taken_as_resolved": "37%"}, "dielectric constant κ": {"bar": "missed, with an error in a change of 23%, against a bar of 15% and 40% for predicting no change", "least_change_taken_as_resolved": "27%"}, "mean bond length": {"bar": "missed, with an error in a change of 2.7% among films, against a bar of 2% and 22% for predicting no change", "least_change_taken_as_resolved": "4%"}, "mean coordination number": {"bar": "missed, with an error in a change of 13% (15% among films), against a bar of 10% and 69% for predicting no change", "least_change_taken_as_resolved": "17%"}}, "failed": {"refractive index": "an error in a change of 76%, against a bar of 3.5% and 18% for predicting no change"}}, "atoms_in_the_cell": {"C": 89, "Si": 11}, "density_g_per_cm3": 3.146, "youngs_modulus_gpa": 567.613, "mean_coordination": 3.88, "mean_bond_length_angstrom": 1.639, "formation_energy_ev_per_atom": 0.605, "pressure_gpa": 4.365, "bulk_modulus_gpa": 288.2, "shear_modulus_gpa": 242.208, "failures": [], "structure_from_the_learned_potential": {"cubic_cell_side_angstrom": 8.993, "positions_angstrom": {"C": [[4.891, 3.096, 4.222], [0.09, 2.139, 6.191], [2.406, 0.878, 5.715], [2.017, 1.395, 8.62], [3.842, 2.877, 5.464], [7.774, 0.095, 6.669], [6.699, 1.925, 0.243], [3.593, 0.607, 6.302], [5.968, 4.317, 8.754], [8.293, 0.471, 4.379], [8.144, 4.91, 7.624], [5.851, 0.487, 4.559], [8.355, 5.847, 4.535], [7.892, 6.303, 7.285], [4.793, 6.837, 4.241], [8.016, 0.03, 1.586], [4.264, 8.458, 6.865], [5.222, 6.145, 7.065], [7.003, 8.479, 4.534], [7.77, 3.089, 0.571], [5.267, 0.804, 3.383], [2.373, 2.383, 5.248], [3.016, 0.352, 0.31], [3.52, 8.746, 2.668], [5.345, 4.87, 2.316], [6.884, 0.635, 0.985], [0.749, 4.87, 7.694], [2.159, 2.798, 7.903], [1.061, 6.413, 8.02], [6.55, 6.973, 7.068], [1.362, 0.549, 2.228], [4.761, 4.508, 3.692], [1.076, 3.627, 8.635], [2.172, 6.652, 8.928], [5.904, 3.263, 7.588], [5.412, 7.343, 2.993], [0.637, 1.301, 0.008], [3.536, 3.594, 7.812], [5.262, 5.001, 6.044], [6.928, 5.054, 2.574], [2.696, 5.055, 5.753], [3.826, 4.207, 6.267], [8.682, 6.94, 8.472], [8.186, 2.648, 7.245], [2.714, 7.799, 0.471], [4.985, 8.67, 2.47], [4.636, 2.585, 7.777], [3.535, 7.195, 4.566], [2.655, 5.418, 0.663], [3.825, 4.658, 0.005], [4.062, 7.114, 6.746], [1.76, 3.066, 4.027], [5.465, 5.57, 4.608], [6.867, 2.09, 7.711], [7.429, 4.528, 8.973], [6.358, 7.96, 8.134], [6.475, 0.927, 6.886], [3.381, 2.185, 2.24], [5.051, 5.504, 8.506], [2.803, 0.755, 1.857], [4.436, 1.81, 6.343], [4.581, 2.627, 1.439], [7.788, 4.001, 6.564], [1.35, 4.445, 6.297], [5.407, 8.988, 7.673], [5.255, 6.455, 0.629], [5.032, 1.92, 0.182], [2.898, 8.168, 3.742], [8.463, 6.75, 5.837], [6.295, 3.865, 6.263], [1.494, 2.877, 6.408], [4.924, 4.028, 1.068], [2.931, 6.612, 5.84], [4.883, 6.283, 2.014], [0.346, 0.683, 1.36], [5.793, 1.46, 5.688], [8.876, 0.71, 5.828], [7.337, 7.836, 5.893], [4.695, 2.109, 3.048], [4.672, 0.52, 0.043], [5.58, 8.843, 1.083], [6.196, 2.806, 5.075], [6.996, 5.885, 3.862], [2.293, 3.118, 2.724], [6.864, 7.407, 3.374], [7.851, 7.671, 2.238], [8.922, 2.663, 8.643], [1.243, 0.025, 5.772], [5.856, 7.588, 0.377]], "Si": [[1.392, 4.227, 1.404], [0.009, 4.175, 5.073], [8.168, 8.686, 8.417], [7.8, 6.097, 1.087], [1.075, 8.69, 3.835], [2.988, 6.621, 2.021], [2.844, 4.886, 3.804], [1.238, 7.274, 6.326], [8.158, 3.65, 2.322], [7.841, 2.291, 4.154], [0.438, 6.649, 3.027]]}}, "structure_relaxed_by_dft": {"cubic_cell_side_angstrom": 8.993, "positions_angstrom": {"C": [[4.88, 3.099, 4.222], [0.107, 2.146, 6.192], [2.405, 0.871, 5.697], [2.019, 1.385, 8.61], [3.837, 2.882, 5.458], [7.783, 0.103, 6.665], [6.703, 1.924, 0.234], [3.59, 0.604, 6.306], [5.976, 4.301, 8.769], [8.273, 0.49, 4.388], [8.149, 4.895, 7.64], [5.843, 0.488, 4.561], [8.371, 5.855, 4.513], [7.889, 6.293, 7.281], [4.784, 6.839, 4.248], [8.021, 0.019, 1.612], [4.259, 8.46, 6.873], [5.212, 6.146, 7.072], [6.997, 8.476, 4.544], [7.777, 3.072, 0.567], [5.271, 0.812, 3.382], [2.376, 2.379, 5.265], [3.034, 0.342, 0.303], [3.519, 8.726, 2.653], [5.355, 4.878, 2.314], [6.907, 0.62, 0.981], [0.744, 4.873, 7.701], [2.16, 2.817, 7.895], [1.056, 6.399, 8.019], [6.54, 6.966, 7.05], [1.362, 0.541, 2.208], [4.767, 4.515, 3.688], [1.083, 3.633, 8.643], [2.159, 6.649, 8.917], [5.905, 3.263, 7.596], [5.414, 7.353, 3.005], [0.651, 1.299, 8.982], [3.541, 3.606, 7.805], [5.245, 4.998, 6.054], [6.919, 5.067, 2.574], [2.683, 5.067, 5.761], [3.819, 4.215, 6.266], [8.687, 6.922, 8.482], [8.193, 2.648, 7.243], [2.749, 7.789, 0.433], [4.995, 8.677, 2.473], [4.633, 2.582, 7.778], [3.526, 7.202, 4.575], [2.661, 5.412, 0.659], [3.839, 4.659, 0.003], [4.05, 7.116, 6.758], [1.782, 3.128, 4.024], [5.471, 5.559, 4.609], [6.873, 2.086, 7.71], [7.451, 4.511, 0.001], [6.346, 7.956, 8.117], [6.47, 0.931, 6.887], [3.368, 2.178, 2.239], [5.063, 5.501, 8.506], [2.799, 0.758, 1.838], [4.441, 1.813, 6.34], [4.588, 2.625, 1.456], [7.778, 4.007, 6.565], [1.35, 4.446, 6.314], [5.408, 0.001, 7.668], [5.286, 6.446, 0.634], [5.047, 1.922, 0.196], [2.9, 8.2, 3.758], [8.47, 6.739, 5.841], [6.284, 3.871, 6.276], [1.512, 2.878, 6.418], [4.928, 4.028, 1.06], [2.925, 6.616, 5.849], [4.889, 6.284, 2.03], [0.363, 0.643, 1.32], [5.794, 1.472, 5.691], [8.883, 0.708, 5.822], [7.335, 7.827, 5.897], [4.677, 2.112, 3.043], [4.679, 0.516, 0.045], [5.583, 8.836, 1.087], [6.185, 2.816, 5.084], [6.984, 5.887, 3.873], [2.294, 3.131, 2.718], [6.852, 7.407, 3.39], [7.863, 7.691, 2.28], [8.932, 2.656, 8.645], [1.237, 0.016, 5.792], [5.868, 7.582, 0.378]], "Si": [[1.364, 4.256, 1.429], [0.007, 4.192, 5.092], [8.118, 8.637, 8.418], [7.796, 6.107, 1.096], [1.056, 8.664, 3.84], [3.028, 6.637, 1.955], [2.869, 4.937, 3.786], [1.234, 7.279, 6.333], [8.119, 3.634, 2.323], [7.791, 2.28, 4.132], [0.377, 6.67, 2.984]]}}, "run_times": ["melt and quenches on learned NEPs in LAMMPS, and an anneal on PET-MAD-S 1.6, 6 runs (100 atoms): 4,464 to 6,535 s each on 4 vCPUs (AMD EPYC, Intel Xeon).", "r²SCAN+rVV10 relaxation in VASP, 6 runs (100 atoms): 288 to 697 s each on 16 vCPUs (AMD EPYC, Intel Xeon).", "r²SCAN response to a field in VASP, with no result, 3 runs: 32 to 2,610 s each on 16 vCPUs (AMD EPYC).", "r²SCAN+rVV10 elastic constants in VASP, 6 runs (100 atoms): 400 to 1,058 s each on 16 vCPUs (AMD EPYC, Intel Xeon).", "HSE06 levels in VASP, 4 runs (100 atoms): 47 to 104 s each on 16 vCPUs (AMD EPYC).", "r²SCAN optical spectrum in VASP, 4 runs (100 atoms): 177 to 323 s each on 16 vCPUs (AMD EPYC).", "r²SCAN response to a field in VASP (100 atoms): 793 s on 16 vCPUs (AMD EPYC).", "a step, with no result: 270 s on 16 vCPUs (AMD EPYC)."]}